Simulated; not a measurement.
{"formula": "Mg0.375Cu0.625WO4", "space_group": "P2/c", "property": "random alloy", "of": {"alloy": "Mg1-xCuxWO4", "x": 0.625}, "method": {"name": "r²SCAN on a special quasirandom cell of 96 atoms, at 0 K and without the entropy of mixing; the gap is HSE06's without spin–orbit coupling, from that cell's highest filled level to its lowest empty one", "program": "The DFT code, and icet 4.0 for the arrangement", "known_error": "In our tests on nine magnetic oxides of copper, HSE06's gap was always wider than the measured one, by 1.4 eV on average."}, "notes": ["The gap is that of one small arrangement, whose outermost levels may lie on a few atoms, so it can differ in a larger cell.", "In our tests two codes' mixing energies differed by up to 1.3 meV per atom, which here would be 0.03 eV in the interaction parameter.", "Without a U, r²SCAN's gap in a compound with moments on an open d shell can be several times too narrow, or missing.", "r²SCAN can choose the wrong magnetic order for an end member, or give one to a crystal that really has none.", "The distances are means over each shared site's 6 nearest atoms in the structure that is given, and leave out any bond that the cell has formed since.", "The formation energy is relative to fcc Cu, hcp Mg, bcc W and O₂ molecules."], "caution": "Some of these results are doubtful; see the notes after them.", "values": {"band_gap_eV": 3.27, "mixing_energy_meV_per_atom": 7.5, "interaction_parameter_eV_per_shared_site": 0.193, "formation_energy_eV_per_atom": -2.11, "net_spin_moment_μB_per_atom": 0.0, "mean_sizes_of_spin_moments_in_atomic_spheres_μB": {"Cu": 0.69}, "density_g_per_cm3": 7.48, "volume_Å3_per_atom": 10.98, "volume_above_vegards_law_percent": -0.5, "mean_lengths_of_the_given_structures_bonds_Å": {"Mg–O": 2.11, "Cu–O": 2.1}}, "structure": {"cell": {"a": 4.683, "b": 5.772, "c": 4.894, "beta": 91.88}, "sites": [[{"Mg": 0.375, "Cu": 0.625}, "2e", 0, 0.1643, 0.25], ["W", "2f", 0.5, 0.6773, 0.25], ["O", "4g", 0.2417, 0.1291, 0.5897], ["O", "4g", 0.2837, 0.393, 0.0624]], "relaxed_in": "r²SCAN", "starting_structure": "one between the relaxed MgWO4 and CuWO4, both begun in the structure of MgWO4, which is a measured one from the Crystallography Open Database"}, "ground_state": {"method": "r²SCAN", "program": "dft", "energy_above_hull_meV_per_atom": 10}, "notes_on_the_results": {"notes": ["The cell didn't keep the structure that is given, since it was strained by 5%, so its values are those of a distorted form.", "The cell's spins were started in the antiferromagnetic order that was found for CuWO4. No other start was tried, so a lower state may exist, and a real alloy's spins may be disordered. The mixing energy is taken from each end member's own lowest state, which for MgWO4 has no moments.", "The structure is the supercell's average, in MgWO4's symmetry, and the atoms lie up to 0.17 Å from its sites. A learned potential took the relaxation's first steps, and DFT finished it."]}, "run_times": {"this_property": ["r²SCAN single point, 3 runs (12 atoms): from 8 s (300 k-points) to 19 s (72 k-points, spin-polarised) on 4 vCPUs, summing to 39 s.", "r²SCAN relaxation (12 atoms, 72 k-points, 7 steps): 10 s on 4 vCPUs (Intel Xeon 6975P-C).", "r²SCAN single point with band energies, 3 runs (12 atoms, 72 k-points): from 5 s (bands at 30 k-points) to 30 s (bands at 163 k-points) on 4 vCPUs, summing to 40 s.", "r²SCAN+SOC single point with band energies (12 atoms, 48 k-points, bands at 14 k-points): 18 s on 4 vCPUs (Intel Xeon Platinum 8488C).", "The learned potential PET-MAD, first guess at the structure, which DFT may not use (12 atoms): 11 s on 4 vCPUs (AMD EPYC).", "r²SCAN single point, 7 runs (12 atoms): from 7 s (90 k-points, light settings) to 12 s (120 k-points, spin-polarised, light settings) on 4 vCPUs (AMD EPYC), summing to 68 s.", "r²SCAN single point, 20 runs (spin-polarised): from 8 s (24 atoms, 45 k-points, light settings) to 4.8 min (96 atoms, 48 k-points) on 16 vCPUs (AMD EPYC), summing to 9.2 min.", "r²SCAN relaxation, 6 runs (spin-polarised): from 16 s (12 atoms, 144 k-points, 8 steps) to 1.9 min (96 atoms, 12 k-points, 4 steps) on 16 vCPUs (AMD EPYC), summing to 5.7 min.", "r²SCAN single point with band energies, 6 runs (spin-polarised): from 22 s (24 atoms, 144 k-points, bands at 15 k-points) to 17 min (96 atoms, 48 k-points, bands at 120 k-points) on 16 vCPUs (AMD EPYC), summing to 36 min.", "The learned potential PET-OMat, relaxations of the shaken end members, with the choice of their supercell (96 atoms): 86 s on 4 vCPUs (Intel Xeon).", "icet and the learned potential PET-OMat, search for a special quasirandom structure, and its relaxation to start DFT from (96 atoms): 96 s on 4 vCPUs (Intel Xeon).", "r²SCAN relaxation, unconverged (96 atoms, 12 k-points, spin-polarised, 6 steps): 3.4 min on 16 vCPUs (AMD EPYC).", "HSE06 single point with band energies (96 atoms, 4 k-points, bands at 3 k-points, spin-polarised): 2.8 min on 32 vCPUs (AMD EPYC).", "Together these used 16 vCPU-hours.", "Of these, the runs added for a random alloy's supercell (methods run: r²SCAN, a learned potential, HSE06) used 16 vCPU-hours.", "A calculation may also rest on runs that weren't added for it.", "Its runs, timed or not, include those on its pure end members."]}}